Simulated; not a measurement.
{"formula": "Y2CoPt4Ge3", "space_group": "P-4m2", "property": "electric field gradients and quadrupole couplings", "method": {"name": "r²SCAN", "program": "dft", "known_error": "These runs use the DFT code's usual PAW data, as the ground state did."}, "notes": ["The gradients are for atoms at rest. Vzz is the tensor's principal value of largest size. A coupling is the size of eQVzz/h, for the isotope's tabulated quadrupole moment Q (Stone, IAEA, INDC(NDS)-0833, 2021). A site's number counts its element's sites in the structure's order.", "Spin–orbit coupling is left out, which can move the gradients at and beside Pt. In our tests it moved some heavy elements' by next to nothing, and Bi's in Bi₂Se₃ by over half.", "The gradients are those of the magnetic state, whose order, uneven filling of the orbitals or slight distortion can give a site a gradient or an asymmetry that the structure's symmetry forbids. Where it makes a site's atoms differ, the largest is given. An NQR line leaves out the hyperfine field of that order, which would split it.", "The remaining notes are on the crystal's structure and ground state.", "r²SCAN puts the magnetic metals Cr, Fe and Co too low in energy beside many of their compounds, so one that has been made can seem unstable, most of all where that element is among its competing phases.", "r²SCAN can give a metal moments that are too large, or that the real one lacks, and can choose the wrong order."], "caution": "Some of these results are doubtful; see the notes after them.", "structure": {"cell": {"a": 4.2, "c": 10.251}, "sites": [["Y", "2g", 0, 0.5, 0.2436], ["Co", "1a", 0, 0, 0], ["Pt", "1c", 0.5, 0.5, 0.5], ["Pt", "1d", 0, 0, 0.5], ["Pt", "2g", 0, 0.5, 0.8686], ["Ge", "1b", 0.5, 0.5, 0], ["Ge", "2g", 0, 0.5, 0.6352]], "relaxed_in": "r²SCAN", "starting_structure": "a calculated one from the Alexandria database"}, "values": {"sites": {"Y": {"Vzz_1e21_V_per_m2": 1.76, "asymmetry": 0.63}, "Co": {"Vzz_1e21_V_per_m2": -1.05, "asymmetry": 0.0, "isotope": "59Co", "quadrupole_coupling_size_MHz": 10.7, "highest_NQR_line_MHz": 2.29}, "Pt1": {"Vzz_1e21_V_per_m2": -3.4, "asymmetry": 0.0, "Vzz_axis": "along c"}, "Pt2": {"Vzz_1e21_V_per_m2": -2.68, "asymmetry": 0.0, "Vzz_axis": "along c"}, "Pt3": {"Vzz_1e21_V_per_m2": -14.6, "asymmetry": 0.8, "Vzz_axis": "at right angles to c"}, "Ge1": {"Vzz_1e21_V_per_m2": 1.81, "asymmetry": 0.0, "isotope": "73Ge", "quadrupole_coupling_size_MHz": 8.6, "highest_NQR_line_MHz": 1.43}, "Ge2": {"Vzz_1e21_V_per_m2": -3.86, "asymmetry": 0.33, "isotope": "73Ge", "quadrupole_coupling_size_MHz": 18.3, "highest_NQR_line_MHz": 3.02}}}, "ground_state": {"method": "r²SCAN", "program": "dft", "energy_above_hull_meV_per_atom": 50, "magnetic_order": "ferromagnetic", "kind_of_order_is_decided_in_this_method": false}, "notes_on_the_results": {"notes": ["At Pt2, a coarser mesh of k-points changes the gradient by 7%.", "By Löwdin's projections in the DFT code, Pt1's d orbitals hold 9.01 electrons, and dxy + dx²−y² − (dxz + dyz)/2 − dz² is −0.02, with z along the axis of Vzz; Pt2's d orbitals hold 9.01 electrons, and dxy + dx²−y² − (dxz + dyz)/2 − dz² is 0.00, with z along the axis of Vzz; Pt3's d orbitals hold 9.00 electrons, and dxy + dx²−y² − (dxz + dyz)/2 − dz² is 0.00, with z along the axis of Vzz. These counts move charge from anions to cations, so they compare only between sites with like neighbours, and to about 0.03 electron. A positive imbalance makes Vzz more positive, but uneven p orbitals, which aren't counted, often outweigh it.", "The gradient at Pt1, Pt2 and Pt3 is what is left of large parts that cancel.", "At Y, Co, Ge1 and Ge2, a coarser mesh of k-points may change the gradient by up to a quarter, or by 0.04 × 10²¹ V/m² where it is small.", "We haven't compared a gradient at Pt1, Pt2 and Pt3 with measurement, so the known error doesn't cover it.", "Where the asymmetry is near 1, Vzz's sign and axis say little.", "The remaining notes are on the crystal's structure and ground state.", "The magnetic order is undecided, since the lowest states are too close to rank with confidence."]}, "run_times": {"this_property": ["r²SCAN single point with electric field gradients (10 atoms, 2,250 k-points, spin-polarised): 4.2 min on 16 vCPUs (Intel Xeon).", "r²SCAN single point with electric field gradients on a coarser k-mesh as a check (10 atoms, 1,024 k-points, spin-polarised): 4.5 min on 4 vCPUs (Intel Xeon).", "r²SCAN single point (10 atoms, 576 k-points, spin-polarised): 3.5 min on 16 vCPUs (AMD EPYC).", "Together these used 2.3 vCPU-hours."]}}